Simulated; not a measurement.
{"formula": "Hf3InC2", "space_group": "P6_3/mmc", "property": "optical response and colour of a metal", "method": {"name": "r²SCAN", "program": "dft", "known_error": "In our tests on 21 metals, its reflectance near 633 nm missed the measured one by 4 percentage points in the median, but by 19 to 28 in copper, TiN and AuAl₂, and in an earlier test by 38 in VN."}, "notes": ["The spectrum is that of independent particles, without local fields or spin–orbit coupling. The free electrons' damping isn't calculated, but taken as 0.1 eV. The transitions between bands are smeared by 0.1 eV, and their lifetimes, which would smooth peaks and dips, are left out.", "A reflectance is a flat surface's at normal incidence, and the colour is that of its mirror reflection in daylight. They and ε are means over polarisations. The film is free-standing and has that mean ε, and the sunlight is AM1.5G. The sphere is far smaller than the wavelength, and a value for a range is a mean over photon energy.", "The lowest plasmon is taken as the first energy at which ε₁ rises through zero with an ε₂ under 2, or under 5 if that zero is sharp. The strongest peak of energy loss can lie far higher. Over 8 eV ε₁ often grazes zero, so the plasmon can be many eV wide, and another zero could have counted. Its energy hasn't been tested against measurement."], "structure": {"cell": {"a": 3.313, "c": 20.076}, "sites": [["Hf", "2a", 0, 0, 0], ["Hf", "4f", "1/3", "2/3", 0.1261], ["In", "2b", 0, 0, 0.25], ["C", "4f", "1/3", "2/3", 0.5691]], "relaxed_in": "r²SCAN", "starting_structure": "a calculated one from the Alexandria database"}, "values": {"unscreened_plasma_energy_of_free_electrons_eV": 3.74, "least_unscreened_plasma_energy_over_polarisations_eV": 1.85, "polarisation_of_plasmon_and_onset": "across c", "lowest_plasmon_eV": 15.79, "interband_onset_eV": null, "reflectance_percent": {"450 nm": 46, "550 nm": 49, "633 nm": 46, "650 nm": 46}, "permittivity_at_633_nm": {"ε1": 6.9, "ε2": 17}, "interband_ε2": {"0.5 eV": 36, "0.75 eV": 30, "1 eV": 21, "1.25 eV": 16, "1.5 eV": 17, "2 eV": 17, "3 eV": 13, "5 eV": 10}, "colour_CIELAB": {"L*": 75, "a*": -3, "b*": 2, "C*": 3}, "sunlight_absorbed_by_an_opaque_piece_percent": 49, "daylight_through_a_10_nm_film_percent": 26, "width_of_hyperbolic_range_eV": 0.0, "absorption_of_a_small_sphere_in_water_um2_per_um3": {"400 to 700 nm": 15, "700 to 1350 nm": 6.5}, "mean_interband_ε2_from_800_to_2500_nm": 23}, "ground_state": {"method": "r²SCAN", "program": "dft", "energy_above_hull_meV_per_atom": 0, "magnetic_order": "none"}, "notes_on_the_results": {"notes": ["The free electrons' plasma energy is 3.74 eV (4.4 across c and 1.8 along c). The plasmon is given for light polarised across c, where the crystal conducts best. That polarisation's ε₁ first rises through zero at 1.36 eV, but with an ε₂ of 15 that is too damped to count as a plasmon. The lowest zero that is sharp, or has little loss, is the plasmon at 15.79 eV.", "Up to 8 eV, the mean ε₂ of the transitions between bands has a local peak of 10 at 4.9 eV. For light polarised across c, the ε₂ of the transitions between bands is already over 1 at 0.3 eV, the lowest energy that is looked at, so no onset is given. A clear window, in which it stays under 1 just above the plasmon, is looked for only where the plasmon lies under 5 eV.", "The absorption of a small sphere of it in water has no strong, clear peak between 0.5 and 5 eV, but rises to 48 μm² per μm³ by 5 eV. The sphere's plasmon needs ε₁ near −3.5 and a small ε₂.", "From 0.3 eV, the lowest energy that is looked at, to 1.36 eV, ε₁ is negative for one polarisation and positive for another, and that is the widest of several such stretches. But to count as hyperbolic it has to be larger in size than ε₂ in both, and no such range is 0.05 eV wide. Within that stretch it comes nearest at 0.57 eV, where ε is −37 + 51i across c and 16 + 22i along c."]}, "run_times": {"this_property": ["r²SCAN single point with independent-particle optics (12 atoms, 507 k-points, 188 bands, k·p interpolation between the k-points): 2.3 min on 4 vCPUs (AMD EPYC)."]}}